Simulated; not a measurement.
{"formula": "ScPd14Au", "space_group": "P4/mmm", "property": "optical response and colour of a metal", "method": {"name": "r²SCAN", "program": "dft", "known_error": "In our tests on 21 metals, its reflectance near 633 nm missed the measured one by 4 percentage points in the median, but by 19 to 28 in copper, TiN and AuAl₂, and in an earlier test by 38 in VN."}, "notes": ["The spectrum is that of independent particles, without local fields or spin–orbit coupling. The free electrons' damping isn't calculated, but taken as 0.1 eV. The transitions between bands are smeared by 0.1 eV, and their lifetimes, which would smooth peaks and dips, are left out.", "A reflectance is a flat surface's at normal incidence, and the colour is that of its mirror reflection in daylight. They and ε are means over polarisations. The film is free-standing and has that mean ε, and the sunlight is AM1.5G. The sphere is far smaller than the wavelength, and a value for a range is a mean over photon energy.", "The lowest plasmon is taken as the first energy at which ε₁ rises through zero with an ε₂ under 2, or under 5 if that zero is sharp. The strongest peak of energy loss can lie far higher. Over 8 eV ε₁ often grazes zero, so the plasmon can be many eV wide, and another zero could have counted. Its energy hasn't been tested against measurement."], "values": {"unscreened_plasma_energy_of_free_electrons_eV": 4.74, "least_unscreened_plasma_energy_over_polarisations_eV": 4.23, "polarisation_of_plasmon_and_onset": "across c", "lowest_plasmon_eV": 8.09, "interband_onset_eV": null, "reflectance_percent": {"450 nm": 58, "550 nm": 66, "633 nm": 69, "650 nm": 69}, "permittivity_at_633_nm": {"ε1": -13, "ε2": 19}, "interband_ε2": {"0.5 eV": 101, "0.75 eV": 66, "1 eV": 47, "1.25 eV": 39, "1.5 eV": 30, "2 eV": 18, "3 eV": 12, "5 eV": 5.8}, "plasmonic_quality_−ε1/ε2_at_633_nm": 0.69, "colour_CIELAB": {"L*": 85, "a*": 1, "b*": 6, "C*": 6}, "sunlight_absorbed_by_an_opaque_piece_percent": 29, "daylight_through_a_10_nm_film_percent": 24, "width_of_hyperbolic_range_eV": 0.0, "absorption_of_a_small_sphere_in_water_um2_per_um3": {"400 to 700 nm": 17, "700 to 1350 nm": 3.3}, "mean_interband_ε2_from_800_to_2500_nm": 52}, "structure": {"cell": {"a": 5.557, "c": 7.905}, "sites": [["Sc", "1a", 0, 0, 0], ["Pd", "1b", 0, 0, 0.5], ["Pd", "1d", 0.5, 0.5, 0.5], ["Pd", "2e", 0, 0.5, 0.5], ["Pd", "2f", 0, 0.5, 0], ["Pd", "8r", 0.2483, 0.2483, 0.2509], ["Au", "1c", 0.5, 0.5, 0]], "relaxed_in": "r²SCAN", "starting_structure": "a calculated one from the Alexandria database"}, "ground_state": {"method": "r²SCAN", "program": "dft", "energy_above_hull_meV_per_atom": 8, "magnetic_order": "none"}, "notes_on_the_results": {"notes": ["The free electrons' plasma energy is 4.74 eV (5.0 across c and 4.2 along c). The plasmon is given for light polarised across c, where the crystal conducts best. With the transitions between bands, the lowest plasmon lies at 8.09 eV, where that polarisation's ε₁ rises through zero and ε₂, with the free electrons' part, is 1.7. By axis, the lowest plasmons are: none under 8 eV across c and 7.97 eV along c.", "For light polarised across c, the ε₂ of the transitions between bands is already over 1 at 0.3 eV, the lowest energy that is looked at, so no onset is given. A clear window, in which it stays under 1 just above the plasmon, is looked for only where the plasmon lies under 5 eV.", "At 633 nm, depending on the polarisation, it reflects 70% across c and 67% along c, a contrast of 3 points.", "The absorption of a small sphere of it in water has no strong, clear peak between 0.5 and 5 eV, but rises to 91 μm² per μm³ by 5 eV. The sphere's plasmon needs ε₁ near −3.5 and a small ε₂."]}, "run_times": {"this_property": ["r²SCAN single point with independent-particle optics (16 atoms, 256 k-points, 292 bands, k·p interpolation between the k-points): 3.8 min on 4 vCPUs (AMD EPYC)."]}}